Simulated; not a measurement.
{"stack_from_the_bottom_up": "W(110) | 7 atomic planes of N-terminated TiN(111) | W(110)", "subject": "The electrical resistance and the adhesion of a thin crystalline layer between two conductors, as at the floor of a via in a chip's wiring.", "series": ["Conductors on both sides of 7 atomic planes of N-terminated TiN(111) (what changes is the conductor, and with it the match of the lattices)", "W(110) | 7 atomic planes of N-terminated TiN(111) | another conductor (what changes is that conductor, and with it the match of the lattices)", "Films of N-terminated TiN(111) between two crystals of W(110) (what changes is the film's thickness)", "Liners between two crystals of W(110) (what changes is the liner, which is one sheet, a film of about 1 nm, or a few such films)"], "method": {"structure": "Plane-wave PAW r²SCAN in our DFT code, at 0 K, with a smooth cutoff centred on 510 eV and no spin–orbit coupling. The slab has 161 atoms and 71 Å², with vacuum beyond it and a dipole correction. Its crystals share one plane lattice, at which each bulk was relaxed along the normal. Each lead's outer planes keep that bulk's spacing, and the upper ones move as one block. The rest was relaxed with 12 k-points in the plane and 0.2 eV of Gaussian smearing, without spin.", "search": "The learned potentials PET-MAD-XS and PET-MAD proposed forms, in 540 relaxations and short anneals. Those varied each crystal's translation and twin, and the number of each lead's atoms at its face (by whole formula units), which come from or go to its bulk. 2 of 2 independent searches ended within 0.01 J/m² of PET-MAD's lowest. r²SCAN relaxed 5 forms, and the lowest that kept both leads' crystals whole is given. The faces, their terminations and orientation, and the repeat were chosen, and not searched. The interfaces were kept sharp, so mixing and reaction weren't tried.", "resistance": "Landauer transmission at zero bias between two semi-infinite perfect crystals, from plane-wave PAW DFT in our DFT code, in r²SCAN, PBEsol, LAK (the meta-GGA of Lebeda, Aschebrock and Kümmel) and PBEsol+SOC (with spin–orbit coupling), all on one structure. The junction's potential comes from a slab of 261 atoms, with about 15 Å or more of each crystal, k-points that span 38 Å or more, a Gaussian smearing of 0.1 eV and no search for lower electronic states. Each crystal's potential comes from a bulk run of its own. The plane waves fade out smoothly around 510 eV in r²SCAN, 480 eV in PBEsol, 570 eV in LAK and 480 eV in PBEsol+SOC. The conductance per area, G, is averaged over the electrons' energies at 300 K, with the atoms at rest, and is summed over 74 inequivalent k-points in r²SCAN, on a fixed mesh of 18×8. With G₁ and G₂ the perfect crystals' ballistic conductances, the specific resistance is 1/G − (1/G₁ + 1/G₂)/2, a formula that takes the arriving electrons' directions to be randomised. 1 fΩ m² is 10⁻¹⁵ Ω m².", "adhesion": "The work of adhesion parts two materials. A bare lead is left with a perfect, pure face, for which any atoms come from or go to its bulk, and a film stays on its other side. The stack has the same layers from both ends, so only its upper side was parted. Each half keeps the stack's plane lattice, and was shaken and relaxed by r²SCAN, with no search for reconstructions. The energies are single points with 26 k-points and 0.15 eV of smearing, extrapolated to none, each with a search for lower electronic states, which tries other magnetic orders in r²SCAN only. PBEsol and RPBE use r²SCAN's structures, scaled evenly to their own mean volume of the two leads."}, "checks_and_errors": {"resistance": "This method missed its lab check. On sharp joins of 27 pairs of elemental metals, the main method differed from the resistances measured in cold, mostly sputtered multilayers by a factor of 1.8 on average, with 16 too high, and several off by over threefold. A magnet counted by a quarter of the sum of its two spins' resistances. Without the 4 pairs that mix most in those samples the mean factor was 1.6. Where two pairs' measurements differ by over 75%, it ordered them rightly 83% of the time. Through a layer of h-BN it was many orders of magnitude under the one measurement, whose transferred sheet may not have been in clean contact. We found no usable measurement for a conducting liner, a residue or a compound's join. As a second code, SIESTA with TBtrans repeated 88 of our smaller junctions in PBEsol, on the same structures and by the same formula. Of those, 53 had a liner or residue, and 81 were drawn at random. It gave no result on 2 more. It hadn't finished 2 more. Our DFT code's whole resistance differed from SIESTA's by a median 1.9%, and by at most 17%.", "adhesion": "Works of adhesion missed our lab check, on 12 similar pairs, nearly all with Cu. Clean cells at 0 K differed from the measurements, most of which were made hot, by 99% of their size on average (10 too high).", "our_tests_of_these_stacks": "In 12 stacks, longer leads with refined k-points moved the resistance by under 4%, but by 9% through graphene. In eight, denser k-points moved the work by under 1%. Relaxing 4 Å more of each lead moved the work by up to 3%, and the resistance by up to 4% in six joins and by 5, 9 and 21% through three crystalline films. In 11 such stacks drawn at random, a search of twice the effort from another seed found a form over 0.01 J/m² lower once, by 0.08 J/m². The match matters more: Mo(001) | TiN(001) | Mo(001) had about three times the resistance and twice the adhesion with Mo[100] along TiN[110], atom for atom, as with their cube axes aligned, at 8:9 cells.", "limits": "The film has no vacancies or grain boundaries, and its atoms are at rest, so it lacks a real film's own resistivity, and its resistance needn't rise with its thickness. A real liner is often amorphous, off its formula or oxidised. A small repeat has no widely spaced misfit dislocations, and fixes the crystals' orientation and strain."}, "layers_in_r²SCAN": {"lower W": {"crystal": "bcc", "surface_cells": 10, "principal_strains_in_the_plane_percent": [0.1, -0.6], "strain_along_the_normal_percent": 0.2}, "TiN": {"crystal": "rock salt", "surface_cells": 9, "principal_strains_in_the_plane_percent": [1.3, -0.1], "height_from_its_lowest_atom_to_its_highest_A": 7.45, "mean_and_largest_distance_of_an_atom_from_its_crystal's_site_A": [0.06, 0.16], "least_angle_between_its_closest_rows_of_metal_atoms_and_those_of_the_crystal_below_deg": 0}, "upper W": {"crystal": "bcc", "surface_cells": 10, "principal_strains_in_the_plane_percent": [0.1, -0.6], "strain_along_the_normal_percent": 0.2, "least_angle_between_its_closest_rows_of_metal_atoms_and_those_of_the_crystal_below_deg": 0}, "atoms_added_to_the_lower_and_the_upper_lead's_perfect_face": [-1, -1]}, "resistance": {"by_method": {"r²SCAN": {"specific_resistance_fOhm_m2": 2.41, "conductance_per_fOhm_m2": 0.275, "perfect_crystal's_ballistic_conductance_per_fOhm_m2": 0.813, "percent_of_channels_reflected": 66.2, "change_in_the_resistance_on_every_other_k_point_percent": 3.6}, "PBEsol": {"specific_resistance_fOhm_m2": 2.33, "conductance_per_fOhm_m2": 0.2901, "perfect_crystal's_ballistic_conductance_per_fOhm_m2": 0.894, "percent_of_channels_reflected": 67.6, "change_in_the_resistance_on_every_other_k_point_percent": 2.4}, "LAK": {"specific_resistance_fOhm_m2": 2.45, "conductance_per_fOhm_m2": 0.2593, "perfect_crystal's_ballistic_conductance_per_fOhm_m2": 0.71, "percent_of_channels_reflected": 63.5, "change_in_the_resistance_on_every_other_k_point_percent": 3.2}, "PBEsol+SOC": {"specific_resistance_fOhm_m2": 3.01, "conductance_per_fOhm_m2": 0.2303, "perfect_crystal's_ballistic_conductance_per_fOhm_m2": 0.75, "percent_of_channels_reflected": 69.3, "change_in_the_resistance_on_every_other_k_point_percent": 1.3}}, "range_across_methods_as_percent_of_their_mean": 26.6, "what_it_adds_to_a_via_of_10_by_10_nm_in_r²SCAN_ohm": 24.1}, "adhesion": {"TiN | upper W": {"work_of_adhesion_J_m2": {"r²SCAN": 4.44, "PBEsol": 5.42, "RPBE": 3.72}, "work_functions_of_the_parted_faces_in_r²SCAN_eV": {"lower half": 6.82, "upper half": 4.85}}}, "with_copper_for_comparison": {"Cu(111) | 7 atomic planes of N-terminated TiN(111) | Cu(111)": {"specific_resistance_fOhm_m2": {"r²SCAN": 2.62, "PBEsol": 2.2, "LAK": 2.89}, "work_of_adhesion_J_m2": {"r²SCAN": 1.85, "PBEsol": 2.19, "RPBE": 0.94}}}, "bonds_and_charges_in_r²SCAN": {"lower W | TiN": {"spacing_of_the_two_first_layers_A": 1.25, "their_ranges_of_heights_A": [0.08, 0.09], "pairs_of_the_two_materials": {"W-N": {"shortest_A": 2.07, "within_2.59_A": {"per_nm2": 38.2, "mean_A": 2.14}}, "W-Ti": {"shortest_A": 2.92, "within_3.48_A": {"per_nm2": 38.2, "mean_A": 3.06}}}, "atoms_at_the_interface": {"lower W": {"W": {"atoms": 9, "mean_bader_charge_e": 0.82}}, "TiN": {"N": {"atoms": 9, "mean_bader_charge_e": -1.72}}}}, "TiN | upper W": {"spacing_of_the_two_first_layers_A": 1.25, "their_ranges_of_heights_A": [0.09, 0.09], "pairs_of_the_two_materials": {"N-W": {"shortest_A": 2.07, "within_2.59_A": {"per_nm2": 38.2, "mean_A": 2.14}}, "Ti-W": {"shortest_A": 2.9, "within_3.48_A": {"per_nm2": 38.2, "mean_A": 3.06}}}, "atoms_at_the_interface": {"TiN": {"N": {"atoms": 9, "mean_bader_charge_e": -1.72}}, "upper W": {"W": {"atoms": 9, "mean_bader_charge_e": 0.82}}}}, "the leads' deeper relaxed planes": {"lower W": {"W": {"atoms": 20, "mean_bader_charge_e": 0.02}}, "upper W": {"W": {"atoms": 20, "mean_bader_charge_e": 0.02}}}, "net_bader_charge_e_per_nm2": {"lower W": 10.8, "TiN": -21.5, "upper W": 10.8}}, "structure": {"about": "The relaxed slab. Its first 20 atoms and its next 20 are perfect crystal, which the lower and the upper lead continue.", "cell_A": [[5.2312, 0.0, 0.0], [-2.4564, 13.4973, 0.0], [0.0, 0.0, 42.0]], "atoms_A": [["W", -1.965, 10.798, 8.746], ["W", 0.405, 12.148, 8.746], ["W", 0.0, 0.0, 8.746], ["W", 2.37, 1.35, 8.746], ["W", -0.491, 2.699, 8.746], ["W", 1.879, 4.049, 8.746], ["W", -0.983, 5.399, 8.746], ["W", 1.387, 6.749, 8.746], ["W", -1.474, 8.098, 8.746], ["W", 0.896, 9.448, 8.746], ["W", -0.534, 10.123, 6.5], ["W", 1.836, 11.473, 6.5], ["W", -1.026, 12.822, 6.5], ["W", 3.801, 0.675, 6.5], ["W", 0.939, 2.025, 6.5], ["W", 3.309, 3.374, 6.5], ["W", 0.448, 4.724, 6.5], ["W", 2.818, 6.074, 6.5], ["W", -0.043, 7.424, 6.5], ["W", 2.327, 8.773, 6.5], ["W", 3.515, 4.091, 32.164], ["W", 1.145, 2.741, 32.164], ["W", 4.006, 1.392, 32.164], ["W", 1.636, 0.042, 32.164], ["W", 2.041, 12.189, 32.164], ["W", -0.329, 10.84, 32.164], ["W", 2.532, 9.49, 32.164], ["W", 0.162, 8.14, 32.164], ["W", 3.023, 6.79, 32.164], ["W", 0.653, 5.441, 32.164], ["W", -0.286, 3.416, 34.41], ["W", 2.575, 2.066, 34.41], ["W", 0.205, 0.717, 34.41], ["W", 0.61, 12.864, 34.41], ["W", -1.76, 11.515, 34.41], ["W", 1.101, 10.165, 34.41], ["W", -1.269, 8.815, 34.41], ["W", 1.593, 7.465, 34.41], ["W", -0.777, 6.116, 34.41], ["W", 2.084, 4.766, 34.41], ["W", 2.681, 0.158, 15.567], ["W", 0.243, 1.707, 15.577], ["W", 2.986, 3.206, 15.501], ["W", 0.301, 4.703, 15.501], ["W", 2.821, 6.183, 15.513], ["W", 0.118, 7.654, 15.519], ["W", 2.678, 9.125, 15.523], ["W", 0.068, 10.603, 15.542], ["W", 2.736, 12.099, 15.559], ["W", 0.476, 12.138, 13.228], ["W", 0.004, 0.0, 13.225], ["W", 2.313, 1.36, 13.198], ["W", 4.663, 2.703, 13.228], ["W", 1.808, 4.057, 13.248], ["W", 4.207, 5.409, 13.264], ["W", 1.392, 6.764, 13.264], ["W", -1.425, 8.109, 13.247], ["W", 0.974, 9.445, 13.222], ["W", -1.875, 10.786, 13.213], ["W", 1.851, 11.468, 10.99], ["W", -1.015, 12.822, 10.984], ["W", 3.803, 0.682, 10.986], ["W", 0.924, 2.04, 10.986], ["W", 3.288, 3.388, 10.988], ["W", 0.43, 4.73, 10.996], ["W", 2.81, 6.073, 11.0], ["W", -0.039, 7.415, 10.996], ["W", 2.342, 8.762, 10.99], ["W", -0.514, 10.113, 10.989], ["N", 1.069, 6.179, 16.796], ["N", 3.634, 7.658, 16.812], ["N", 0.993, 9.116, 16.824], ["N", -1.61, 10.571, 16.824], ["N", 1.046, 12.05, 16.805], ["N", 0.967, 0.036, 16.77], ["N", 3.687, 1.582, 16.734], ["N", 1.155, 3.163, 16.736], ["N", 3.735, 4.687, 16.77], ["Ti", 1.935, 4.63, 18.019], ["Ti", -0.673, 6.145, 18.062], ["Ti", 1.938, 7.641, 18.092], ["Ti", -0.683, 9.122, 18.1], ["Ti", 1.948, 10.604, 18.084], ["Ti", -0.633, 12.084, 18.064], ["Ti", 4.482, 0.091, 18.02], ["Ti", 1.897, 1.598, 17.979], ["Ti", 4.54, 3.115, 17.977], ["N", 2.796, 6.116, 19.221], ["N", 0.177, 7.616, 19.254], ["N", 2.803, 9.113, 19.269], ["N", 0.21, 10.609, 19.26], ["N", 2.857, 12.11, 19.23], ["N", 2.738, 0.112, 19.197], ["N", 0.159, 1.612, 19.172], ["N", 2.795, 3.111, 19.17], ["N", 0.185, 4.614, 19.188], ["Ti", 3.675, 4.623, 20.44], ["Ti", 1.05, 6.109, 20.456], ["Ti", 3.661, 7.6, 20.476], ["Ti", 1.057, 9.1, 20.477], ["Ti", -1.54, 10.602, 20.474], ["Ti", 1.116, 12.108, 20.461], ["Ti", 0.999, 0.118, 20.445], ["Ti", 3.652, 1.622, 20.434], ["Ti", 1.05, 3.125, 20.432], ["N", -0.694, 6.108, 21.699], ["N", 1.919, 7.61, 21.728], ["N", -0.687, 9.113, 21.743], ["N", 1.954, 10.611, 21.734], ["N", -0.622, 12.112, 21.704], ["N", 4.487, 0.114, 21.672], ["N", 1.902, 1.614, 21.645], ["N", 4.536, 3.109, 21.643], ["N", 1.927, 4.607, 21.664], ["Ti", 0.164, 4.579, 22.823], ["Ti", 2.777, 6.082, 22.861], ["Ti", 0.173, 7.597, 22.901], ["Ti", 2.801, 9.115, 22.942], ["Ti", 0.212, 10.627, 22.921], ["Ti", 2.866, 12.135, 22.877], ["Ti", 2.748, 0.136, 22.841], ["Ti", 0.163, 1.615, 22.819], ["Ti", 2.787, 3.096, 22.81], ["N", 1.02, 6.041, 24.12], ["N", 3.59, 7.537, 24.149], ["N", 0.955, 9.075, 24.179], ["N", -1.548, 10.668, 24.173], ["N", 1.161, 12.183, 24.128], ["N", 1.073, 0.17, 24.098], ["N", 3.721, 1.643, 24.085], ["N", 1.109, 3.096, 24.089], ["N", 3.69, 4.557, 24.102], ["W", 1.965, 4.564, 25.392], ["W", 4.649, 3.09, 25.389], ["W", 2.044, 1.617, 25.376], ["W", 4.616, 0.124, 25.352], ["W", -0.538, 12.096, 25.354], ["W", 1.912, 10.516, 25.323], ["W", -0.873, 9.02, 25.391], ["W", 1.777, 7.518, 25.415], ["W", -0.743, 6.032, 25.4], ["W", 0.659, 5.421, 27.645], ["W", 3.474, 4.073, 27.657], ["W", 1.071, 2.736, 27.683], ["W", 3.916, 1.397, 27.697], ["W", 1.554, 0.048, 27.692], ["W", 2.015, 12.187, 27.675], ["W", -0.283, 10.826, 27.712], ["W", 2.605, 9.481, 27.688], ["W", 0.236, 8.129, 27.668], ["W", 3.074, 6.777, 27.649], ["W", 2.082, 4.77, 29.913], ["W", -0.3, 3.424, 29.919], ["W", 2.555, 2.075, 29.922], ["W", 0.187, 0.72, 29.92], ["W", 0.598, 12.863, 29.925], ["W", -1.766, 11.506, 29.925], ["W", 1.112, 10.148, 29.923], ["W", -1.249, 8.797, 29.924], ["W", 1.612, 7.455, 29.916], ["W", -0.767, 6.112, 29.91]]}, "run_times": ["r²SCAN relaxation of a bulk crystal, in our DFT code, 2 runs (1 to 2 atoms): 4 to 5 s each on 8 vCPUs (AMD EPYC).", "r²SCAN relaxation of the bulk crystals on their common plane lattice, in our DFT code (2 atoms): 70 s on 16 vCPUs (AMD EPYC).", "search for the stack's forms with the learned potentials PET-MAD-XS and PET-MAD, 2 runs (161 atoms): 1,053 to 1,414 s each on 16 vCPUs (AMD EPYC, Intel Xeon).", "r²SCAN relaxation of the stack, in our DFT code, 5 runs (160 to 161 atoms): 27 to 62 s each on one H200.", "r²SCAN single point of a strained bulk crystal, in our DFT code (1 atoms): 48 s on 16 vCPUs (AMD EPYC).", "r²SCAN single point, in our DFT code, 3 runs (50 to 161 atoms): 29 to 84 s each on one H200.", "r²SCAN relaxation of one of the parted halves, in our DFT code, 2 runs (50 to 112 atoms): 9 to 25 s each on one H200.", "PBEsol relaxation of a bulk crystal, in our DFT code (1 atoms): 8 s on 16 vCPUs (AMD EPYC).", "PBEsol single point, in our DFT code, 3 runs (50 to 161 atoms): 19 to 143 s each on one H200.", "RPBE relaxation of a bulk crystal, in our DFT code (1 atoms): 7 s on 16 vCPUs (AMD EPYC).", "RPBE single point, in our DFT code, 3 runs (50 to 161 atoms): 26 to 47 s each on one H200.", "PBEsol single point of a strained bulk crystal, in our DFT code (1 atoms): 27 s on 16 vCPUs (AMD EPYC).", "RPBE single point of a strained bulk crystal, in our DFT code (1 atoms): 32 s on 16 vCPUs (AMD EPYC).", "r²SCAN transmission in our DFT code (261 atoms): 124 s on one H200.", "PBEsol transmission in our DFT code (261 atoms): 111 s on one H200.", "LAK transmission in our DFT code (261 atoms): 143 s on one H200.", "PBEsol+SOC transmission in our DFT code (261 atoms): 656 s on one H200."]}